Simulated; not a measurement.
{"formula": "La8CoSn2", "space_group": "C2/m", "property": "magnetic moments under pressure", "method": {"name": "r²SCAN, from cells of slightly less and more volume with the shape and atoms relaxed, at 0 K", "program": "dft", "known_error": "In our tests of r²SCAN on three strongly magnetic metals, the net moment's fall with pressure was within 12% of the measured one in two of them, but three times too small in YFe₂, and in 29 crystals whose d ln m/d ln V was 1 or more, another meta-GGA found no magnetic order in half, and typically differed by a factor of two in the rest."}, "notes": ["The values leave out spin–orbit coupling.", "The remaining notes are on the crystal's structure and ground state.", "r²SCAN puts the magnetic metals Cr, Fe and Co too low in energy beside many of their compounds, so one that has been made can seem unstable, most of all where that element is among its competing phases."], "caution": "The crystal's structure or ground state is in some doubt; see the notes after the results.", "values": {"log_moment_slope_with_log_volume": 10.6, "hydrostatic_bulk_modulus_GPa": 41.7}, "structure": {"cell": {"a": 18.872, "b": 5.618, "c": 6.808, "beta": 109.07}, "sites": [["La", "4i", 0.0839, 0, 0.7839], ["La", "4i", 0.145, 0, 0.3548], ["La", "4i", 0.2791, 0, 0.8205], ["La", "4i", 0.4975, 0, 0.7812], ["Co", "2a", 0, 0, 0], ["Sn", "4i", 0.3322, 0, 0.3517]], "relaxed_in": "r²SCAN", "starting_structure": "a calculated one from the Alexandria database"}, "ground_state": {"method": "r²SCAN", "program": "dft", "energy_above_hull_meV_per_atom": 42, "magnetic_order": "antiferromagnetic"}, "notes_on_the_results": {"notes": ["With 2% less and more volume (steps of 0.02 in ln V), and the shape and atoms relaxed, in the same magnetic order, the pressure changes by +0.87 and −0.80 GPa, which is a bulk modulus of 41.7 GPa. Each 1% of volume changes a by 0.33%, b by 0.25% and c by 0.32%, and the angles too.", "The integral of the spin density's size, which is 0.10 μB per atom, changes by −22.34% when squeezed and by +19.97% when stretched, so d ln m/d ln V is 10.58.", "The remaining notes are on the crystal's structure and ground state.", "DFT often gives a metal weak moments that the real one lacks, so this one's may not be real."]}, "run_times": {"this_property": ["r²SCAN relaxation in a fixed cell, 11 runs (22 atoms, 144 k-points, spin-polarised): from 3.2 min (3 steps) to 7.0 min (4 steps) on 16 vCPUs, summing to 52 min."]}}